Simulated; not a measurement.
{"formula": "Ti5AlPb2", "space_group": "I4/mcm", "property": "orbital make-up of the electronic states", "method": {"name": "r²SCAN, with Löwdin's projections of the states", "program": "our DFT code", "known_error": "In our tests on 61 crystals, our DFT code and VASP agreed within 0.05 eV on a centre and 1 point on a share nine times in ten, but another choice of orbitals often changes a share by 10 to 60% of itself, and typically moves a centre by 0.1 eV, or by 0.3 for an early metal's d and 0.7 for a metal's p."}, "notes": ["Our DFT code projects the states on free atoms' orbitals, made orthogonal by Löwdin's method, and our own script averages over energy, so counts and shares are approximate.", "A shell's centre is the mean energy of the middle 80% of its filled states, over all its element's atoms, and its marks are the means around their 10% and 90% points. Its count includes its share of the bonds, so a formally empty shell has one too.", "Energies are from the Fermi level, and states are counted down to −17 eV. A shell may have gaps between its marks, so its centre is a mean and needn't be a level. Weight in a distant band can pull a mark far out, and the centre too.", "Densities of states are of both spins, and are converged to about 5%, except beside narrow peaks and in dips. Those at the Fermi level are averaged over about 0.1 eV, so beside a steep edge they take in its tail.", "The rest of the states lies in shells that aren't named, such as most elements' outer s, or in no orbital, as between the atoms. Most metals' empty p shells aren't projected on, so their neighbours' counts and shares take in part of that weight.", "These states are calculated without spin–orbit coupling, which would split Pb 6p.", "The remaining notes are on the crystal's structure and ground state.", "r²SCAN can give a metal moments that are too large, or that the real one lacks, and can choose the wrong order."], "caution": "The crystal's structure or ground state is in some doubt; see the notes after the results.", "values": {"filled_shells": {"Ti 3d": {"electrons_per_atom": 2.9, "centre_eV": -1.3, "lower_mark_eV": -3.6, "upper_mark_eV": -0.3}, "Al 3p": {"electrons_per_atom": 2.6, "centre_eV": -2.62, "lower_mark_eV": -5.8, "upper_mark_eV": -1.0}, "Pb 6s": {"electrons_per_atom": 1.5, "centre_eV": -9.53, "lower_mark_eV": -10.4, "upper_mark_eV": -6.8}, "Pb 6p": {"electrons_per_atom": 3.2, "centre_eV": -2.86, "lower_mark_eV": -4.7, "upper_mark_eV": -1.3}}, "states_at_the_fermi_level_per_eV_per_atom": 0.8, "mean_states_per_eV_per_atom_in_ranges_from_the_fermi_level": {"−1.5 to 0 eV": 0.95, "−0.3 to 0 eV": 0.71, "0 to 0.3 eV": 0.81, "0 to 1.5 eV": 0.97}, "shares_at_the_fermi_level_percent": {"Ti 3d": 85, "Pb 6p": 5, "Al 3p": 3, "the rest": 8}, "states_at_the_fermi_level_per_eV_per_atom_of_its_element": {"Ti 3d": 1.08, "Al 3p": 0.18, "Pb 6s": 0.014, "Pb 6p": 0.14}}, "structure": {"cell": {"a": 10.751, "c": 5.168}, "sites": [["Ti", "4b", 0, 0.5, 0.25], ["Ti", "16k", 0.0731, 0.2143, 0], ["Al", "4a", 0, 0, 0.25], ["Pb", "8h", 0.165, 0.665, 0]], "relaxed_in": "r²SCAN", "starting_structure": "a calculated one from the Materials Cloud three-dimensional crystals database, as copied in the data set Massive Atomic Diversity"}, "ground_state": {"method": "r²SCAN", "program": "our DFT code", "energy_above_hull_meV_per_atom": 0, "magnetic_order": "antiferromagnetic", "kind_of_order_is_decided_in_this_method": false}, "notes_on_the_results": {"notes": ["Within 1.5 eV of the Fermi level the density of states, per eV and atom and averaged over about 0.1 eV, is highest (1.62) at the upper end of that range. Within 1.5 eV of the Fermi level it is lowest (0.67) at −0.20 eV.", "The remaining notes are on the crystal's structure and ground state.", "The magnetic order is undecided, since the lowest states are too close to rank with confidence."]}, "run_times": {"this_property": ["Our DFT code, r²SCAN single point with density of states (32 atoms, 112 k-points, 468-point k-mesh for the density of states, spin-polarised): 3.8 min on 16 vCPUs (AMD EPYC)."]}}